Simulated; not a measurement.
{"formula": "La2Ni4GaAs3", "space_group": "P-4m2", "property": "orbital make-up of the electronic states", "method": {"name": "r²SCAN, with Löwdin's projections of the states", "program": "our DFT code", "known_error": "In our tests on 61 crystals, our DFT code and VASP agreed within 0.05 eV on a centre and 1 point on a share nine times in ten, but another choice of orbitals often changes a share by 10 to 60% of itself, and typically moves a centre by 0.1 eV, or by 0.3 for an early metal's d and 0.7 for a metal's p."}, "notes": ["Our DFT code projects the states on free atoms' orbitals, made orthogonal by Löwdin's method, and our own script averages over energy, so counts and shares are approximate.", "A shell's centre is the mean energy of the middle 80% of its filled states, over all its element's atoms, and its marks are the means around their 10% and 90% points. Its count includes its share of the bonds, so a formally empty shell has one too.", "Energies are from the Fermi level, and states are counted down to −12 eV, or −17 for La 5d, Ga 4s, Ga 4p, As 4s and As 4p. A shell may have gaps between its marks, so its centre is a mean and needn't be a level. Weight in a distant band can pull a mark far out, and the centre too.", "Densities of states are of both spins, and are converged to about 5%, except beside narrow peaks and in dips. Those at the Fermi level are averaged over about 0.1 eV, so beside a steep edge they take in its tail.", "The rest of the states lies in shells that aren't named, such as most elements' outer s, or in no orbital, as between the atoms. Most metals' empty p shells aren't projected on, so their neighbours' counts and shares take in part of that weight.", "The d shell of La is wide enough to take in part of the neighbours' states, so its weight in the filled states and at the Fermi level can be too high.", "The f shell of La is empty in the free atom, so its count is mixed in from other states, and its weight in the filled states and at the Fermi level depends much on the projection."], "values": {"filled_shells": {"La 5d": {"electrons_per_atom": 2.3, "centre_eV": -2.96, "lower_mark_eV": null, "upper_mark_eV": -0.4}, "La 4f": {"electrons_per_atom": 0.2, "centre_eV": -1.94, "lower_mark_eV": -5.0, "upper_mark_eV": -0.2}, "Ni 3d": {"electrons_per_atom": 8.9, "centre_eV": -1.95, "lower_mark_eV": -3.6, "upper_mark_eV": -0.8}, "Ga 4s": {"electrons_per_atom": 1.3, "centre_eV": -6.61, "lower_mark_eV": -8.8, "upper_mark_eV": -2.3}, "Ga 4p": {"electrons_per_atom": 2.2, "centre_eV": null, "lower_mark_eV": null, "upper_mark_eV": -0.5}, "As 4s": {"electrons_per_atom": 1.5, "centre_eV": -11.74, "lower_mark_eV": -12.4, "upper_mark_eV": -8.0}, "As 4p": {"electrons_per_atom": 3.7, "centre_eV": -4.05, "lower_mark_eV": -6.1, "upper_mark_eV": -1.3}}, "states_at_the_fermi_level_per_eV_per_atom": 0.49, "mean_states_per_eV_per_atom_in_ranges_from_the_fermi_level": {"−1.5 to 0 eV": 0.91, "−0.3 to 0 eV": 0.59, "0 to 0.3 eV": 0.49, "0 to 1.5 eV": 0.33}, "shares_at_the_fermi_level_percent": {"Ni 3d": 46, "La 5d": 18, "As 4p": 18, "Ga 4p": 6, "La 4f": 4, "As 4s": 2, "Ga 4s": 2, "the rest": 5}, "states_at_the_fermi_level_per_eV_per_atom_of_its_element": {"La 5d": 0.44, "La 4f": 0.096, "Ni 3d": 0.56, "Ga 4s": 0.086, "Ga 4p": 0.3, "As 4s": 0.029, "As 4p": 0.29}}, "structure": {"cell": {"a": 4.173, "c": 9.714}, "sites": [["La", "2g", 0, 0.5, 0.245], ["Ni", "1a", 0, 0, 0], ["Ni", "1b", 0.5, 0.5, 0], ["Ni", "2g", 0, 0.5, 0.6242], ["Ga", "1c", 0.5, 0.5, 0.5], ["As", "1d", 0, 0, 0.5], ["As", "2g", 0, 0.5, 0.8719]], "relaxed_in": "r²SCAN", "starting_structure": "a calculated one from the Alexandria database"}, "ground_state": {"method": "r²SCAN", "program": "our DFT code", "energy_above_hull_meV_per_atom": 50, "magnetic_order": "none"}, "notes_on_the_results": {"notes": ["Part of Ga 4p lies far down, among the s bands, which pull its lower mark down to −9.9 eV, and can pull its centre too, which comes out at −3.33 eV, so neither is given as a value.", "Part of La 5d lies far down, among the s bands, which pull its lower mark down to −9.0 eV, so that isn't given as a value.", "Within 1.5 eV of the Fermi level the density of states, per eV and atom and averaged over about 0.1 eV, is highest (1.78) at the lower end of that range. Within 1.5 eV of the Fermi level it is lowest (0.17) at +1.15 eV."]}, "run_times": {"this_property": ["Our DFT code, r²SCAN single point with density of states (10 atoms, 324 k-points, 1,792-point k-mesh for the density of states): 41 s on 16 vCPUs (AMD EPYC)."]}}